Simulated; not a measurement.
{"formula": "Ba2AgBi3", "space_group": "Pmm2", "property": "optical response and colour of a metal", "method": {"name": "r²SCAN+rVV10", "program": "dft", "known_error": "In our tests on 21 metals, its reflectance near 633 nm missed the measured one by 4 percentage points in the median, but by 19 to 28 in copper, TiN and AuAl₂, and in an earlier test by 38 in VN."}, "notes": ["The spectrum is that of independent particles, without local fields or spin–orbit coupling. The free electrons' damping isn't calculated, but taken as 0.1 eV. The transitions between bands are smeared by 0.1 eV, and their lifetimes, which would smooth peaks and dips, are left out.", "A reflectance is a flat surface's at normal incidence, and the colour is that of its mirror reflection in daylight. They and ε are means over polarisations. The film is free-standing and has that mean ε, and the sunlight is AM1.5G. The sphere is far smaller than the wavelength, and a value for a range is a mean over photon energy. The dip is the lowest clear local minimum from 390 to 750 nm, and its place is only rough.", "The lowest plasmon is taken as the first energy at which ε₁ rises through zero with an ε₂ under 2, or under 5 if that zero is sharp. The strongest peak of energy loss can lie far higher. Over 8 eV ε₁ often grazes zero, so the plasmon can be many eV wide, and another zero could have counted. Its energy hasn't been tested against measurement."], "structure": {"cell": {"a": 4.838, "b": 5.027, "c": 9.024}, "sites": [["Ba", "1a", 0, 0, 0], ["Ba", "1b", 0, 0.5, 0.4907], ["Ag", "1c", 0.5, 0, 0.6733], ["Bi", "1c", 0.5, 0, 0.3621], ["Bi", "1d", 0.5, 0.5, 0.1563], ["Bi", "1d", 0.5, 0.5, 0.8053]], "relaxed_in": "r²SCAN+rVV10", "starting_structure": "a calculated one from the Alexandria database"}, "values": {"unscreened_plasma_energy_of_free_electrons_eV": 2.5, "least_unscreened_plasma_energy_over_polarisations_eV": 2.1, "polarisation_of_plasmon_and_onset": "along c", "lowest_plasmon_eV": 9.99, "interband_onset_eV": null, "reflectance_percent": {"450 nm": 45, "550 nm": 46, "633 nm": 44, "650 nm": 42}, "permittivity_at_633_nm": {"ε1": 7.5, "ε2": 17}, "dip_in_reflectance": {"wavelength_nm": 700, "reflectance_percent": 38}, "interband_ε2": {"0.5 eV": 13, "0.75 eV": 12, "1 eV": 17, "1.25 eV": 20, "1.5 eV": 17, "2 eV": 17, "3 eV": 9.5, "5 eV": 6.3}, "colour_CIELAB": {"L*": 73, "a*": -2, "b*": 1, "C*": 2}, "sunlight_absorbed_by_an_opaque_piece_percent": 55, "daylight_through_a_10_nm_film_percent": 28, "width_of_hyperbolic_range_eV": 0.29, "absorption_of_a_small_sphere_in_water_um2_per_um3": {"400 to 700 nm": 14, "700 to 1350 nm": 5.8}, "mean_interband_ε2_from_800_to_2500_nm": 16}, "ground_state": {"method": "r²SCAN+rVV10", "program": "dft", "energy_above_hull_meV_per_atom": 98, "magnetic_order": "none"}, "notes_on_the_results": {"notes": ["The free electrons' plasma energy is 2.50 eV (2.4 along a, 2.1 along b and 3.0 along c). The plasmon is given for light polarised along c, where the crystal conducts best. That polarisation's ε₁ first rises through zero at 0.55 eV, but with an ε₂ of 17 that is too damped to count as a plasmon. The lowest zero that is sharp, or has little loss, is the plasmon at 9.99 eV.", "Up to 8 eV, the mean ε₂ of the transitions between bands has local peaks of 20 at 1.3 eV and 18 at 2.1 eV. For light polarised along c, the ε₂ of the transitions between bands is already over 1 at 0.3 eV, the lowest energy that is looked at, so no onset is given. A clear window, in which it stays under 1 just above the plasmon, is looked for only where the plasmon lies under 5 eV.", "At 633 nm, by axis, ε is 8.5 + 4.4i along a, 11 + 20i along b and 2.9 + 26i along c. Depending on the polarisation, it reflects 27% along a, 48% along b and 56% along c, a contrast of 29 points.", "Between 0.5 and 5 eV, a small sphere of it in water absorbs with its most prominent peak at 0.87 eV, where its cross-section for each volume is 9.6 μm² per μm³ and ε is −2.8 + 3.6i for the polarisation that absorbs most. By 5 eV that cross-section has risen further, to 78. The sphere's plasmon needs ε₁ near −3.5 and a small ε₂.", "From 0.54 eV to 0.83 eV the crystal is hyperbolic: ε₁ is negative for one polarisation and positive for another, and in both larger in size than ε₂. The loss matters least at 0.71 eV, where ε is −9.4 + 6.5i along a, 21 + 16i along b and 14 + 18i along c. Its lower end is set by the positive ε₁, and just beyond it ε is 14 + 15i along b. Its upper end is set by the negative ε₁, and just beyond it ε is −3.8 + 3.9i along a."]}, "run_times": {"this_property": ["r²SCAN+rVV10 single point with independent-particle optics (6 atoms, 280 k-points, 140-point k-mesh for the optics, 112 bands, k·p interpolation between the k-points): 89 s on 4 vCPUs (AMD EPYC)."]}}